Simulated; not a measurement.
{"formula": "Tl2AcSbS4", "space_group": "Imma", "property": "Mössbauer parameters", "of": {"nucleus": "121Sb"}, "method": {"name": "r²SCAN+rVV10", "program": "dft", "known_error": "In our tests its isomer shifts missed 16 measured ones by 0.5 mm/s on average, and its quadrupole couplings missed 83 measured ones of various elements, three of them Sb's, by 10% in the median."}, "notes": ["The parameters are for atoms at rest. Velocities are for the γ ray of 37.13 keV. The coupling is eQVzz, for the ground level's tabulated quadrupole moment Q of −543 mb (Stone, IAEA, INDC(NDS)-0833, 2021).", "The isomer shift is against InSb, from the density at the nucleus by a straight line that is fitted to the measured shifts of 16 sites. In our tests that line put InSb itself at +0.47 mm/s, and not at zero. How well it ranks similar crystals hasn't been tested.", "Spin–orbit coupling is left out, which can move the gradients at and beside Tl and Sb. In our tests it moved some heavy elements' by next to nothing, and Bi's in Bi₂Se₃ by over half.", "Where the asymmetry is near 1, the signs and Vzz's axis say little.", "The remaining notes are on the crystal's structure and ground state.", "Without spin–orbit coupling, a narrow gap in r²SCAN+rVV10 of a compound of Sb, Te, Hg or Tl can be too wide as well as too narrow.", "With spin–orbit coupling a gap in r²SCAN+rVV10 is usually too narrow, so it needn't be nearer the real one than the gap without."], "structure": {"cell": {"a": 8.332, "b": 8.853, "c": 12.127}, "sites": [["Tl", "4a", 0, 0, 0], ["Tl", "4c", 0.25, 0.25, 0.25], ["Ac", "4b", 0, 0, 0.5], ["Sb", "4d", 0.25, 0.25, 0.75], ["S", "8h", 0, 0.0355, 0.7435], ["S", "8i", 0.2345, 0.25, 0.52]], "relaxed_in": "r²SCAN+rVV10", "starting_structure": "a calculated one from the Alexandria database"}, "values": {"sites": {"Sb": {"isomer_shift_mm_per_s": -8.32, "quadrupole_coupling_mm_per_s": 1.03, "Vzz_1e21_V_per_m2": -2.34, "asymmetry": 0.9, "Vzz_axis": "at 40° to its shortest bond (to S)"}}}, "ground_state": {"method": "r²SCAN+rVV10", "program": "dft", "energy_above_hull_meV_per_atom": 77, "magnetic_order": "none"}, "notes_on_the_results": {"notes": ["By Löwdin's projections, Sb's valence shell holds 1.93 s and 2.20 p electrons, of which the p orbital along the axis of Vzz holds 0.75 electrons, and the two across it 0.73 each on average. These counts move charge from anions to cations, so they compare only between sites with like neighbours, and to about 0.03 electron. In our tests an imbalance of under 0.2 electron followed the gradient poorly. In a few test crystals an s electron was worth about −19 mm/s of shift, and a p electron +1."]}, "run_times": {"this_property": ["r²SCAN+rVV10 single point with electric field gradients (16 atoms, 108 k-points): 30 s on 16 vCPUs (Intel Xeon).", "r²SCAN+rVV10 single point (16 atoms, 108 k-points): 25 s on 16 vCPUs (Intel Xeon).", "Together these used 15 vCPU-minutes."]}}